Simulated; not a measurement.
{"formula": "LiCaP3O9", "space_group": "P-1", "property": "dielectric response", "method": {"name": "r²SCAN perturbation theory, at 0 K", "program": "dft", "known_error": "In our tests against measurements, in r²SCAN, electronic permittivities of main-group and closed-shell compounds were typically 4% too high (65 crystals), and static ones under 20 were 4% off (85, mostly measured at room temperature)."}, "notes": ["The indices and the reflectance, at normal incidence, hold well below the gap and above the vibrations, and the polarisability is by Clausius and Mossotti's relation. A single permittivity is a mean over directions, and the single index and the reflectance follow from the mean electronic permittivity. The principal indices are listed lowest first, and the birefringence is their spread.", "Tensors have x along a and y in the plane of a and b, and a Born tensor is that of the atom at its site's listed position, with a row for each direction of the field. An element's sites are numbered in the structure's order.", "The listed frequencies are harmonic, at Γ and transverse, with each degenerate set given once. Stability away from Γ wasn't calculated.", "The remaining notes are on the crystal's structure and ground state.", "The gap in r²SCAN is typically 20 to 30% too narrow, by our tests."], "values": {"static_permittivity": 6.62, "electronic_permittivity": 2.56, "ionic_permittivity": 4.07, "refractive_index": 1.6, "principal_refractive_indices": [1.584, 1.6, 1.612], "birefringence": 0.028, "reflectance_below_the_gap": 0.053, "electronic_polarisability_Å3_per_formula_unit": 13.5, "static_permittivity_tensor": [[7.23, -0.33, -0.18], [-0.33, 6.03, 0.36], [-0.18, 0.36, 6.6]], "electronic_permittivity_tensor": [[2.59, 0.01, 0.01], [0.01, 2.54, 0.03], [0.01, 0.03, 2.53]], "born_charges_e": [{"site": "Li", "mean": 1.19, "tensor": [[1.19, -0.03, -0.01], [-0.04, 1.17, -0.1], [-0.04, -0.07, 1.22]]}, {"site": "Ca", "mean": 2.52, "tensor": [[2.36, 0.07, 0.1], [0.05, 2.72, -0.06], [0.16, -0.1, 2.48]]}, {"site": "P1", "mean": 3.6, "tensor": [[4.26, -0.02, -0.06], [0.07, 3.29, 0.55], [0.17, 0.06, 3.24]]}, {"site": "P2", "mean": 3.4, "tensor": [[3.42, 0.36, 0.12], [0, 3.32, -0.03], [-0.15, 0.6, 3.45]]}, {"site": "P3", "mean": 3.49, "tensor": [[4.04, -0.34, -0.02], [-0.05, 3.22, 0.19], [-0.1, 0.12, 3.19]]}, {"site": "O1", "mean": -1.46, "tensor": [[-1.42, -0.1, 0.18], [-0.07, -1.26, 0.2], [0.13, 0.4, -1.71]]}, {"site": "O2", "mean": -1.81, "tensor": [[-3.5, 0.59, 0.13], [0.49, -0.98, 0.02], [0.08, 0.05, -0.95]]}, {"site": "O3", "mean": -1.52, "tensor": [[-1.39, 0.22, 0.05], [0.16, -2.1, -0.16], [0.03, -0.17, -1.06]]}, {"site": "O4", "mean": -1.73, "tensor": [[-1.79, -0.95, -0.88], [-0.74, -1.68, -0.67], [-0.68, -0.68, -1.72]]}, {"site": "O5", "mean": -1.51, "tensor": [[-1.26, -0.01, -0.01], [0.04, -1.07, -0.11], [-0.02, -0.1, -2.2]]}, {"site": "O6", "mean": -1.44, "tensor": [[-1.24, 0, -0.02], [0.03, -1.7, 0.58], [0.05, 0.28, -1.38]]}, {"site": "O7", "mean": -1.53, "tensor": [[-1.19, 0.05, -0.08], [0.01, -1.82, 0.25], [-0.07, 0.27, -1.56]]}, {"site": "O8", "mean": -1.54, "tensor": [[-1.47, -0.39, -0.16], [-0.42, -1.91, -0.24], [-0.17, -0.19, -1.24]]}, {"site": "O9", "mean": -1.66, "tensor": [[-2.02, 0.53, 0.66], [0.48, -1.19, -0.41], [0.61, -0.46, -1.77]]}], "infrared_active_frequencies_cm-1": [94, 135, 146, 171, 177, 185, 204, 209, 227, 241, 254, 268, 300, 324, 339, 342, 374, 389, 403, 445, 453, 467, 508, 526, 541, 559, 574, 698, 741, 779, 886, 1024, 1076, 1101, 1115, 1153, 1213, 1252, 1290], "permittivity_that_each_adds": [0.11, 0.12, 0.04, 0.31, 0.1, 0.14, 0.04, 0.37, 0.08, 0.19, 0.45, 0.21, 0.05, 0.17, 0.2, 0.01, 0.0, 0.05, 0.01, 0.06, 0.06, 0.55, 0.05, 0.04, 0.01, 0.0, 0.03, 0.03, 0.05, 0.01, 0.17, 0.11, 0.05, 0.01, 0.02, 0.03, 0.03, 0.07, 0.02], "other_optical_frequencies_cm-1": [95, 99, 109, 121, 127, 146, 161, 177, 189, 192, 204, 213, 246, 268, 276, 306, 311, 321, 338, 363, 394, 414, 433, 462, 482, 504, 538, 541, 565, 584, 715, 741, 782, 884, 1029, 1076, 1101, 1117, 1182, 1230, 1250, 1259], "highest_polar_longitudinal_frequency_cm-1": 1331}, "structure": {"cell": {"a": 6.671, "b": 6.943, "c": 7.354, "alpha": 83.59, "beta": 81.11, "gamma": 81.9}, "sites": [["Li", "2i", 0.0332, 0.1662, 0.1743], ["Ca", "2i", 0.4831, 0.776, 0.8577], ["P", "2i", 0.0998, 0.6139, 0.212], ["P", "2i", 0.2821, 0.8443, 0.4482], ["P", "2i", 0.3495, 0.2924, 0.7705], ["O", "2i", 0.1382, 0.7602, 0.0498], ["O", "2i", 0.1376, 0.3628, 0.7031], ["O", "2i", 0.1652, 0.4028, 0.1917], ["O", "2i", 0.1829, 0.6691, 0.39], ["O", "2i", 0.2248, 0.8535, 0.6513], ["O", "2i", 0.2527, 0.022, 0.3174], ["O", "2i", 0.344, 0.1149, 0.9065], ["O", "2i", 0.4382, 0.4532, 0.8353], ["O", "2i", 0.4769, 0.2378, 0.5752]], "relaxed_in": "r²SCAN", "starting_structure": "a measured one from the Crystallography Open Database"}, "ground_state": {"method": "r²SCAN", "program": "dft", "energy_above_hull_meV_per_atom": 0, "magnetic_order": "none"}, "notes_on_the_results": {"notes": ["Of the 4.07 that the ions add to the mean permittivity, 0.55 comes from the vibration at 467 cm⁻¹ (kinetic energy 60% O and 37% P), 0.45 from that at 254 cm⁻¹ (42% O and 42% Ca) and 0.37 from that at 209 cm⁻¹ (64% Ca and 27% O). The lowest vibration that adds 0.1 or more is at 94 cm⁻¹ (92% O), and adds 0.11. The polar vibrations' mean frequency, weighted by what each adds and taken over inverse squares, is 238 cm⁻¹.", "The lowest optical vibration's kinetic energy is 92% O, and the highest one's 55% O and 45% P.", "The structure's symmetry forbids piezoelectricity."]}, "run_times": {"this_property": ["r²SCAN DFPT Γ-point phonons, permittivity and Born charges with their ground state (28 atoms, 36 k-points, further k-points of its own for the field's response): 45 s on 16 vCPUs (AMD EPYC)."]}}